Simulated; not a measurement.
{"formula": "Cs2PmTbO4", "space_group": "P2/m", "property": "band gap", "method": {"name": "HSE06, without phonons or spin–orbit coupling", "program": "our DFT code", "known_error": "In our tests on six semiconductors with 4f electrons in the core, HSE06's gap was narrower than the measured one, mostly an edge of absorption, by 0.35 eV on average and by up to 0.6."}, "notes": ["Real 4f levels can lie within the gap, and absorb light below it.", "Coordinates of k are in the reciprocal axes of the conventional cell.", "The remaining notes are on the crystal's structure and ground state.", "Pm and Tb are calculated as trivalent, with their 4f electrons held in the core, so those moments and levels are left out. Their PAW files are pslibrary's, regenerated with an added f projector that was set by agreement with VASP."], "structure": {"cell": {"a": 6.239, "b": 3.601, "c": 7.187, "beta": 106.82}, "sites": [["Cs", "1a", 0, 0, 0], ["Cs", "1e", 0.5, 0.5, 0], ["Pm", "1f", 0, 0.5, 0.5], ["Tb", "1g", 0.5, 0, 0.5], ["O", "2m", 0.2293, 0, 0.6676], ["O", "2n", 0.284, 0.5, 0.3335]], "relaxed_in": "r²SCAN", "starting_structure": "a calculated one from the Alexandria database"}, "values": {"band_gap_eV": 3.87, "gap_type": "indirect", "valence_top_at": "Γ", "conduction_bottom_at": "zone-boundary point k = (0.5, 0.5, −0.5)", "least_direct_gap_eV": 3.92, "least_direct_gap_at": "zone-boundary point k = (0.5, 0.5, −0.5)"}, "ground_state": {"method": "r²SCAN", "program": "our DFT code", "energy_above_hull_meV_per_atom": 8, "band_gap_eV": 2.97, "magnetic_order_without_4f_moments": "none"}, "notes_on_the_results": {"notes": ["The remaining notes are on the crystal's structure and ground state.", "Tb's filled 4f level can really lie above the anions' bands, and narrow the gap greatly. Tb₂O₃'s measured optical gap is 3.8 eV (quoted by Gillen et al., arXiv:1208.0503), while in our test HSE06 gave 5.1 with Tb's 4f shell frozen."]}, "run_times": {"this_property": ["Our DFT code, HSE06 single point with band energies (8 atoms, 72 k-points, bands at 5 k-points): 55 s on 16 vCPUs (AMD EPYC)."]}}